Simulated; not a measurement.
{"property": "binding of a point defect to a dislocation", "host": "InP", "host_structure": "zinc-blende", "dislocation": "Lomer edge dislocation", "burgers_vector": "1/2⟨110⟩, 4.18 Å long", "line": "⟨110⟩", "glide_plane": "{001}", "core": "In core", "form": "5/7 ring (rings as seen along the line)", "defect": "Ni in place of In", "series": ["Substitutes for In, and its vacancy, at the Lomer edge dislocation (In core) in InP, by defect", "Ni in place of In at the dislocations of InP, by dislocation"], "definition": "The defect's energy in the perfect crystal less that at its best place found at the core, each over the same cell without it, so that a positive value means attraction. The defect is defined by the atoms added and removed, and may take any shape. The main value has the Fermi level at the middle of each method's own gap, and on each side the charge that HSE06 makes stable there, among those found. The cores' own bands keep their filling.", "cell": "A periodic cell of 560 atoms, 16.7 Å long along the line, has two straight dislocations of opposite sign. Each lies 21 Å from the nearest other, and the cell was strained to cancel its mean stress, except along the line. The two cores are chemically unlike, and can carry opposite charges, which shifts each one's electrostatic potential. One dislocation takes the defect.", "method": "Plane-wave PAW DFT in our DFT code, at 0 K, with no vibrations or spin–orbit coupling. Every run has a cutoff of 330 eV (the middle of its fade, and below the program's default for many elements) and Gaussian smearing of 0.01 eV. r²SCAN relaxed the structures, at its own lattice. The values in HSE06 and a dielectric-dependent r²SCAN hybrid (10.3% exact exchange, which is 1/ε∞ in r²SCAN) are single points on those. Each supercell's energy follows our DFT code's search for lower electronic states, magnetic ones included. The reference is a perfect supercell of 576 atoms with the same length along the line. Forces are under 0.02 eV/Å, at the k-point (¼, ¼, ¼). Charged cells have Kumagai and Oba's correction, with r²SCAN's static permittivity (a mean of 12.7), and the two cells are aligned by the potential at the atoms farthest from the cores. A charge counts only where our own test finds its carriers bound to the defect, and not spread through the cell or along a core. A carrier that only a hybrid's own relaxation would trap is missed.", "search": "At the core the learned potential PET-OMat made 54 relaxations, from unlike sites and from random leaps. At each charge of the main search another learned potential relaxed 34 starts. DFT relaxed 25 structures: the lowest of those and some sites picked for their strain or bonding, and at other charges its own lowest and some with a bond opened. The perfect crystal was searched likewise, with 4 in DFT.", "known_errors": "This kind of calculation missed its small check against measurements. In Si, r²SCAN binds neutral O 44% and neutral B 90% more strongly than measured, and neutral Au 53% more weakly, though measurements average over sites. A weaker check of sites, mostly against images of nitride alloys, passed with 9 of 10: in eight cases in GaN, AlN and diamond (four from one experiment) r²SCAN puts the solute on the observed side of the core, as its size alone would, and in GaN it picks the dislocation that gathers more Al, but not the one that gathers more Mg. Binding energies in other hosts, and the charge levels, are unchecked. In 15 repeats, a cell with 1.8 times the atoms changed r²SCAN's binding by 0.025 eV (3%) on average, and by up to 0.08 eV (20%) for a charged dopant in GaAs. In 5, a longer line changed it by 0.016 eV (1%) on average. In 29 random cases, two searches from different seeds, one twice as wide and neither with exchanges of atoms, gave main values within 0.05 eV in 25. For a vacancy and an interstitial in SiC they differed by 0.6 and 0.7 eV (19 and 66%). In 6 cases the energy at some charge differed by over 0.1 eV, so the other charges and the levels are less sure. On 67 bindings in 14 semiconductors, r²SCAN in VASP differed by 0.024 eV (2%) on average, and at most by 0.18 eV (43%), for Cu in InP. That leaves out five in which VASP ended in another spin state, and those in which it gave no value. In 58 tests of r²SCAN, PBEsol and RPBE on small cells, these settings gave forces within 0.5% of those at 600 eV with the default cores.", "doubts": ["A charged defect's binding here includes the electrostatic potential of a charged line, which depends on the distance to the other core, and in a real crystal on its screening.", "Some of these results are doubtful; see the notes after them."], "charge": {"at_the_core": 1, "in_the_perfect_crystal": -1}, "binding_energy_eV": {"r²SCAN": 0.62, "HSE06": 0.54, "dielectric-dependent r²SCAN hybrid": 0.45}, "agreement": "All find attraction. They span 0.17 eV, or 32% of their mean size.", "by_charge": {"+3": {"r²SCAN at the core": "3 P + 2 In at 2.18–2.66 Å, 0.0 μB", "r²SCAN in the perfect crystal": "not calculated"}, "+2": {"r²SCAN at the core": "4 P + 2 In at 2.21–2.62 Å, 1.0 μB", "r²SCAN in the perfect crystal": "not calculated"}, "+1": {"r²SCAN at the core": "3 P at 2.19–2.20 Å, 2.0 μB", "r²SCAN in the perfect crystal": "leaves holes in a band"}, "0": {"r²SCAN at the core": "3 P + 1 In at 2.19–2.73 Å, 1.0 μB", "r²SCAN in the perfect crystal": "4 P at 2.29–2.30 Å, 3.0 μB", "binding_eV": {"r²SCAN": 0.67, "HSE06": 0.9}}, "−1": {"r²SCAN at the core": "4 P at 2.25–2.45 Å, 2.0 μB", "r²SCAN in the perfect crystal": "4 P at 2.32 Å, 2.0 μB", "binding_eV": {"r²SCAN": 0.24, "HSE06": 0.22}}, "−2": {"r²SCAN at the core": "not calculated", "r²SCAN in the perfect crystal": "4 P at 2.26–2.29 Å, 1.0 μB, and metastable, as freeing carriers to a band gains 0.19 eV"}}, "charge_levels": {"about": "Transitions between the charges that count, in eV above the perfect crystal's valence edge, so with no shallow, hydrogen-like ones. HSE06 has only the charges that r²SCAN makes stable, or nearly so, in or near its gap, at the core or in the crystal. The core's are given only within the window in which the clean core stays neutral, as judged by the clean array's bands and by opening a bond to trap two carriers.", "r²SCAN": {"crystal's_gap": 1.03, "in_the_perfect_crystal": {"0/−1": 0.4}, "window": [0.37, 0.61], "at_the_core": "none found", "binding_eV_with_the_Fermi_level_at_the_window's_ends": [0.89, 0.46]}, "HSE06": {"crystal's_gap": 1.36, "in_the_perfect_crystal": {"0/−1": 0.23}, "window": [0.59, 0.91], "at_the_core": {"+3/+1": 0.67, "+1/0": 0.78}, "binding_eV_with_the_Fermi_level_at_the_window's_ends": [0.89, 0.22]}}, "by_place": {"about": "r²SCAN's binding at each unlike place that it relaxed, with the charge 0 there and in the perfect crystal. It leaves out 2 where the defect didn't hold that charge or the other dislocation changed, which may be lower. ", "columns": ["x from the core's middle (Å)", "y", "the clean site's volume (% over the crystal's)", "nearest atoms", "binding (eV)"], "rows": [[-1.7, -2.4, 5.7, "3 P + 1 In at 2.19–2.73 Å, with 1 μB, for 3 in the crystal", 0.67], [0.0, -5.0, -9.2, "4 P at 2.21–2.24 Å", 0.62], [-9.4, -1.6, 0.7, "4 P at 2.25–2.46 Å, with 1 μB, for 3 in the crystal", 0.32], [0.1, 4.1, 9.9, "4 P at 2.41–2.46 Å", -0.4]]}, "structures_in_r²SCAN": {"about": "Of the main states. Atoms are given in Å from the guest, with z along the line, and at the core y normal to {001}. The crystal's nearest neighbours are 2.56 Å apart. A Löwdin charge depends on its basis, and suits only a comparison of the two places.", "clean_core": {"period_ang": 4.18, "in_8.35_ang_of_line": {"rings_of_3_4_5_or_7_atoms": {"5": 4, "7": 4}, "atoms_without_their_four_usual_neighbours": {"In bonded to 1 In and 3 P": 4}}, "shortest_and_longest_bonds_ang": {"In–P": [2.47, 2.79], "In–In": [2.74, 2.74]}, "least_and_greatest_bond_angle_deg": [99, 133]}, "at_the_core": {"ang_from_the_core's_middle": 2.8, "side": "the extra half-plane's (compressed)", "clean_site's_Voronoi_volume_percent_over_the_crystal's": 5.7, "clean_site's_neighbours": {"In": 1, "P": 3}, "electron's_potential_energy_at_the_clean_site_over_the_far_atoms'_eV": 0.84, "nearest_atoms": "3 P at 2.19–2.20 Å", "ang_off_its_site": 0.33, "host_atoms_that_moved_over_0.3_bonds": 0, "Lowdin_charge_e": 0.71, "moment_added_to_the_cell_muB": 2.0, "guest's_Hirshfeld_moment_muB": 1.01, "charge_correction_eV": 0.06, "atoms": ["Ni 0.00 0.00 0.00", "P -0.23 -1.03 -1.92", "P -0.23 -1.03 1.92", "P -1.20 1.85 0.00", "In 2.92 -0.01 0.00", "In -3.57 0.60 0.00", "In 1.59 -2.76 -2.08", "In 1.59 -2.76 2.08", "In -2.26 -2.52 -2.07", "In -2.26 -2.52 2.07", "In -0.84 3.39 -2.06", "In -0.84 3.39 2.06", "In 0.25 0.24 -4.15", "In 0.25 0.24 4.15", "P 3.52 -1.18 2.14", "P 3.52 -1.18 -2.14", "P 1.62 -4.15 0.00"]}, "in_the_perfect_crystal": {"nearest_atoms": "4 P at 2.32 Å", "ang_off_its_site": 0.1, "host_atoms_that_moved_over_0.3_bonds": 0, "Lowdin_charge_e": 0.86, "moment_added_to_the_cell_muB": 2.0, "guest's_Hirshfeld_moment_muB": 1.29, "charge_correction_eV": 0.05, "atoms": ["Ni 0.00 0.00 0.00", "P 1.09 -0.78 1.89", "P -0.07 2.31 -0.12", "P 1.00 -0.71 -1.97", "P -2.20 -0.71 -0.12", "In 3.51 0.00 2.01", "In -1.21 3.35 1.92", "In 2.27 3.35 -0.08", "In -0.01 0.00 4.05", "In 1.16 -3.32 2.02", "In -3.57 0.01 1.92", "In 3.45 0.01 -2.13", "In 1.13 -3.27 -2.12", "In -2.41 -3.27 -0.08", "In -3.60 0.02 -2.12", "In -1.22 3.38 -2.13", "In -0.03 0.02 -4.18"]}}, "notes_on_the_results": {"doubts": ["So whatever happens over about 5 Å from a core may owe more to the cell than to a lone dislocation."]}, "run_times": ["r²SCAN relaxation of the host alone in the dipole's cell, with a search for lower electronic states, in our DFT code (560 atoms): 52 s on one H200.", "a search of a defect's sites and shapes, with the learned potential PET-OMat, 2 runs (560 to 576 atoms): 121 to 232 s each on 16 vCPUs (AMD EPYC).", "r²SCAN relaxation of the defect in the dipole's cell, with a search for lower electronic states, in our DFT code, 25 runs (560 atoms): 91 to 337 s each on one H100.", "relaxations with a learned potential, and not DFT, 9 runs (560 to 576 atoms): 3 to 9 s each on one shared H100.", "r²SCAN relaxation of the host after the guest has left, in the dipole's cell, with a search for lower electronic states, in our DFT code, 4 runs (560 atoms): 89 to 114 s each on one H100.", "HSE06 single point of the defect in the dipole's cell, with a search for lower electronic states, in our DFT code, 4 runs (560 atoms): 237 to 517 s each on one H100.", "HSE06 single point of the host alone in the dipole's cell, with a search for lower electronic states, in our DFT code (560 atoms): 99 s on one H200.", "r²SCAN relaxation of carriers that the clean core traps, in the dipole's cell, with a search for lower electronic states, in our DFT code (560 atoms): 52 s on one H200.", "HSE06 single point of carriers that the clean core traps, in the dipole's cell, with a search for lower electronic states, in our DFT code (560 atoms): 107 s on one H100.", "r²SCAN relaxation of carriers that the clean core traps, in the dipole's cell, with a search for lower electronic states, in our DFT code (560 atoms): 63 s on one H100.", "dielectric-dependent r²SCAN hybrid single point of the defect in the dipole's cell, with a search for lower electronic states, in our DFT code (560 atoms): 257 s on one H100.", "dielectric-dependent r²SCAN hybrid single point of the host alone in the dipole's cell, with a search for lower electronic states, in our DFT code (560 atoms): 132 s on one H200.", "r²SCAN relaxation of the host alone in the perfect supercell, with a search for lower electronic states, in our DFT code (576 atoms): 46 s on one H100.", "r²SCAN relaxation of the defect in the perfect supercell, with a search for lower electronic states, in our DFT code, 4 runs (576 atoms): 111 to 157 s each on one H100.", "HSE06 single point of the defect in the perfect supercell, with a search for lower electronic states, in our DFT code, 3 runs (576 atoms): 194 to 561 s each on one H100.", "HSE06 single point of the host alone in the perfect supercell, with a search for lower electronic states, in our DFT code (576 atoms): 111 s on one H200.", "dielectric-dependent r²SCAN hybrid single point of the defect in the perfect supercell, with a search for lower electronic states, in our DFT code (576 atoms): 367 s on one H100.", "dielectric-dependent r²SCAN hybrid single point of the host alone in the perfect supercell, with a search for lower electronic states, in our DFT code (576 atoms): 148 s on one H200."]}